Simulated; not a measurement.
{"material": "amorphous SiO₂/largely crystalline HfO₂ with an oxide layer of 50% Gd and 50% Ge", "family": "dipole layers between amorphous silica and largely crystalline hafnia", "design": {"dopant": "Ge", "codopant": "Gd", "share": 50}, "added_cations_1e14_per_cm2": {"Gd": 3.63, "Ge": 3.63}, "method": "Learned potentials made this structure. NEP89 quenched the two films, and PET-MAD relaxed them, and then, with every mass set to 25 u, melted the middle of the stack at 5000 K, held it at 3200 K for 4.5 ps, cooled it to 1400 K in 9 ps and then to 100 K, and relaxed it. r²SCAN in VASP at 420 eV (PAW, Γ point, dipole correction) then relaxed it for up to 12 steps, towards 0.12 eV/Å. Atoms tagged 0 stayed where the potentials put them, and those tagged 2 moved as one body. A threshold shift is the vacuum step of a blank, which is the same stack with a layer of HfO₂, less this stack's. The learned potential is poor for open 4f shells, so it melted Y in place of Gd, and only the DFT relaxation tells the two apart. There Gd is trivalent, with its 4f electrons held in the core, so their levels are left out of the gap. Our DFT code has no PAW file of Eu, Gd or Yb with 4f in the core, so VASP calculated these cells. The undoped ones are our DFT code's.", "check_against_measurements": "This method missed its check: for six elements, differences between mean shifts were 0.32 V off, where 0.25 was allowed and predicting no change gives 0.44. That supports a large change's direction, and not its size. The other quantities are unchecked. Measured with Gd alone, in other stacks: about −0.35 V from a cap of unknown dose, though +0.11 V without the gate's silicon overlayer (Caraveo-Frescas et al., Applied Physics Letters, 2012). No measured shift was compared for Ge.", "limits": "There is no silicon channel, gate metal or fixed charge, and the layer was put at the interface by hand. The potentials have no explicit long-range electrostatics. PET-MAD's energies favour large dipoles more than r²SCAN's do, so it probably exaggerates differences between layers. The slab's free faces can set its gap. The melt's height is fixed by an assumed volume for each oxide, which the added thickness mostly repeats.", "note": "This is one small glass. Its step scatters from glass to glass by 0.6 to 1.2 V, depending on the layer, so only the mean of many is a prediction. A state's shares are of its weight inside VASP's PAW spheres, and another division would give other shares.", "zero_of_the_shifts": "The blank only adds HfO₂ to HfO₂, which should shift nothing, yet its vacuum step lies 0.26 ± 0.05 V from that of the stack with no layer, for an unknown cause. So the zero of these shifts is unsure by about that much, and those from the blank were mostly more negative than the measured ones.", "threshold_shift_of_all_cells_V": {"mean": -0.28, "standard_error": 0.069, "cells": 125, "mean_from_the_stack_with_no_layer": -0.024}, "r2SCAN": {"vacuum_step_hafnia_less_silica_eV": -1.344, "slab_gap_eV": 4.04, "highest_filled_state_shares": {"O": 0.95, "Si": 0.0, "Hf": 0.05, "Ge": 0.0, "Gd": 0.0}, "lowest_empty_state_shares": {"O": 0.17, "Si": 0.0, "Hf": 0.56, "Ge": 0.04, "Gd": 0.23}, "threshold_shift_V": -0.562, "largest_force_left_eV_per_angstrom": 0.077, "dopants": {"Gd": {"effective_coordination_number": 5.35, "oxygen_bond_angstrom": 2.327, "share_of_its_oxygens_on_Si": 0.3, "share_of_its_oxygens_on_Hf": 0.8}, "Ge": {"effective_coordination_number": 4.17, "oxygen_bond_angstrom": 1.767, "share_of_its_oxygens_on_Si": 0.29, "share_of_its_oxygens_on_Hf": 0.76}}, "Si_O_Si_bridges": 42, "oxygens_on_one_Si": 13, "O_O_bonds": 0}, "structure_from_the_learned_potentials": {"cell_angstrom": [10.5, 10.5, 29.0], "elements": "O O O O O Si O Si O O O O Si O Si O Si O Si O O O O Si O Si Si Si O Si O O O Si O Si Si O Si Si O O Si O O Si O Si O O O O O O O Si Si O O O O Si O O O O O O Si O O Si O Hf O O O O Hf Hf O O Hf O O Hf O O Hf O Hf O O O O O Hf O Hf O O O O O O O Hf O O O Hf Hf Hf O O Hf O Hf Hf O O O Hf Hf Hf O O O O O O Hf Hf Hf O O Hf O O O O O O Hf O Ge O Ge O O Ge Gd O O O Gd Ge O O O O Gd O O O Gd", "tags": "0001011101010110011000000001011011100000001011011100110001011111101111011222212112112211212122221211222212212112211212122211112221121112111112121111111111111111111111", "positions_angstrom": [[1.98, 3.914, 7.852], [7.871, 2.614, 7.97], [5.545, 5.747, 6.474], [5.31, 8.246, 10.384], [4.013, 0.08, 5.894], [0.58, 1.212, 11.831], [3.379, 4.11, 10.549], [2.321, 5.318, 10.881], [9.98, 6.447, 5.093], [9.929, 2.258, 12.331], [4.756, 4.007, 8.242], [6.54, 0.565, 11.269], [0.583, 4.335, 8.582], [7.268, 9.712, 9.19], [3.34, 0.688, 12.074], [0.914, 9.46, 8.832], [7.845, 2.907, 6.355], [3.476, 4.555, 14.292], [1.936, 0.158, 9.452], [8.814, 4.104, 5.834], [8.344, 1.584, 5.52], [6.611, 7.559, 8.152], [1.002, 4.284, 5.439], [5.262, 9.753, 6.51], [1.362, 9.98, 6.318], [8.335, 0.04, 6.042], [10.143, 5.045, 5.933], [5.109, 4.789, 17.787], [5.351, 8.254, 5.887], [4.751, 6.864, 11.03], [0.369, 10.149, 12.221], [2.798, 0.661, 8.146], [8.95, 9.904, 14.129], [7.803, 10.434, 10.491], [2.01, 1.576, 12.571], [9.176, 7.733, 5.731], [5.084, 4.227, 6.672], [10.095, 8.07, 7.028], [2.203, 3.553, 6.264], [0.196, 9.522, 7.383], [6.27, 3.27, 6.104], [4.989, 9.603, 8.097], [6.026, 2.045, 11.623], [9.394, 0.018, 7.297], [8.769, 1.131, 10.009], [4.855, 4.19, 9.833], [2.123, 1.965, 5.959], [2.144, 5.483, 14.008], [8.451, 9.263, 11.364], [5.486, 5.621, 10.251], [6.756, 10.362, 6.382], [8.835, 9.25, 5.113], [3.591, 10.242, 13.354], [4.522, 1.801, 12.14], [10.26, 2.956, 8.755], [2.582, 0.539, 6.547], [6.294, 7.138, 6.604], [3.058, 10.418, 10.655], [7.734, 7.048, 5.923], [1.823, 5.362, 12.436], [8.542, 3.634, 10.56], [8.665, 3.349, 12.177], [9.169, 1.325, 16.313], [10.191, 7.691, 15.747], [0.966, 1.224, 10.237], [10.331, 5.324, 7.535], [5.833, 3.005, 10.342], [0.996, 5.093, 9.964], [8.797, 2.593, 9.309], [7.196, 2.671, 12.601], [3.7, 4.014, 5.856], [5.998, 8.754, 9.025], [4.94, 2.16, 15.002], [1.773, 7.236, 22.38], [5.27, 0.553, 23.907], [0.022, 0.867, 22.081], [5.269, 3.36, 23.845], [1.941, 2.178, 20.255], [8.773, 1.986, 22.375], [7.006, 8.491, 19.821], [7.217, 1.934, 18.047], [1.77, 0.554, 23.902], [3.677, 3.11, 19.707], [9.083, 4.856, 16.195], [5.274, 8.614, 23.854], [5.273, 7.238, 22.384], [1.18, 9.98, 19.974], [1.391, 10.359, 15.552], [3.523, 9.902, 23.479], [1.515, 7.054, 20.247], [0.024, 9.904, 23.477], [5.397, 2.227, 20.232], [3.522, 0.868, 22.087], [8.773, 5.801, 23.905], [5.268, 5.8, 23.907], [7.026, 8.646, 21.902], [0.489, 5.224, 19.717], [0.022, 6.12, 22.085], [9.316, 6.137, 14.45], [0.338, 1.753, 18.222], [1.771, 5.8, 23.9], [3.522, 6.121, 22.085], [1.769, 3.361, 23.84], [7.022, 6.121, 22.092], [5.832, 9.696, 18.755], [3.516, 3.39, 21.89], [0.02, 4.65, 23.47], [3.166, 0.726, 18.389], [0.022, 8.641, 21.899], [10.31, 6.82, 18.431], [10.299, 8.574, 19.659], [3.518, 4.65, 23.471], [5.271, 1.986, 22.378], [7.648, 9.738, 16.394], [8.634, 2.04, 20.175], [7.024, 9.904, 23.483], [8.552, 9.838, 19.749], [1.771, 1.985, 22.371], [7.125, 3.258, 19.7], [1.775, 8.612, 23.849], [8.771, 3.362, 23.844], [0.017, 3.392, 21.886], [9.982, 9.817, 15.841], [3.527, 6.552, 19.597], [8.551, 5.739, 17.855], [2.405, 2.589, 15.714], [7.02, 3.395, 21.892], [7.022, 0.871, 22.094], [8.774, 8.613, 23.857], [4.227, 3.332, 17.64], [10.102, 9.632, 17.861], [7.02, 4.651, 23.476], [8.962, 0.893, 18.482], [4.169, 9.516, 17.808], [8.994, 4.57, 19.404], [8.777, 0.554, 23.904], [3.097, 0.705, 15.01], [3.969, 5.982, 17.703], [2.435, 4.772, 19.88], [8.703, 7.335, 20.309], [7.433, 6.951, 15.15], [3.531, 8.644, 21.897], [8.894, 4.608, 13.163], [8.773, 7.24, 22.385], [4.548, 0.027, 16.155], [9.529, 9.118, 12.703], [5.267, 7.39, 20.227], [4.012, 3.473, 15.661], [4.942, 4.761, 19.564], [9.765, 7.43, 13.009], [6.954, 8.153, 16.373], [0.274, 3.198, 16.364], [2.828, 8.074, 18.194], [2.656, 6.857, 14.754], [3.146, 6.702, 10.645], [4.914, 6.529, 14.674], [1.594, 0.884, 19.119], [5.302, 4.738, 16.041], [0.787, 5.135, 14.868], [6.772, 4.683, 18.071], [5.218, 8.066, 16.327], [1.455, 6.788, 16.742], [7.446, 7.47, 17.951], [5.004, 6.805, 12.604], [0.918, 4.704, 17.786], [6.71, 1.217, 16.058]]}, "structure_after_r2SCAN": {"cell_angstrom": [10.5, 10.5, 29.0], "elements": "O O O O O Si O Si O O O O Si O Si O Si O Si O O O O Si O Si Si Si O Si O O O Si O Si Si O Si Si O O Si O O Si O Si O O O O O O O Si Si O O O O Si O O O O O O Si O O Si O Hf O O O O Hf Hf O O Hf O O Hf O O Hf O Hf O O O O O Hf O Hf O O O O O O O Hf O O O Hf Hf Hf O O Hf O Hf Hf O O O Hf Hf Hf O O O O O O Hf Hf Hf O O Hf O O O O O O Hf O Ge O Ge O O Ge Gd O O O Gd Ge O O O O Gd O O O Gd", "tags": "0001011101010110011000000001011011100000001011011100110001011111101111011222212112112211212122221211222212212112211212122211112221121112111112121111111111111111111111", "positions_angstrom": [[1.98, 3.914, 7.852], [7.871, 2.614, 7.97], [5.545, 5.747, 6.474], [5.31, 8.202, 10.383], [4.013, 0.08, 5.894], [0.575, 1.072, 11.841], [3.378, 4.058, 10.534], [2.323, 5.265, 10.863], [9.98, 6.447, 5.093], [9.896, 2.086, 12.356], [4.756, 4.007, 8.242], [6.594, 0.494, 11.252], [0.583, 4.335, 8.582], [7.258, 9.695, 9.153], [3.339, 0.53, 12.066], [0.914, 9.46, 8.832], [7.845, 2.907, 6.355], [3.376, 4.27, 14.257], [1.942, 0.134, 9.444], [8.814, 4.104, 5.834], [8.344, 1.584, 5.52], [6.611, 7.559, 8.152], [1.002, 4.284, 5.439], [5.262, 9.753, 6.51], [1.362, 9.98, 6.318], [8.335, 0.04, 6.042], [10.143, 5.045, 5.933], [5.023, 4.377, 17.718], [5.351, 8.254, 5.887], [4.76, 6.809, 11.023], [0.353, 9.998, 12.176], [2.798, 0.661, 8.146], [8.917, 9.683, 14.085], [7.844, 10.367, 10.451], [2.003, 1.384, 12.62], [9.176, 7.733, 5.731], [5.084, 4.227, 6.672], [10.095, 8.07, 7.028], [2.203, 3.553, 6.264], [0.196, 9.522, 7.383], [6.27, 3.27, 6.104], [4.989, 9.603, 8.097], [6.008, 1.944, 11.608], [9.394, 0.018, 7.297], [8.815, 1.054, 9.956], [4.859, 4.139, 9.833], [2.123, 1.965, 5.959], [2.08, 5.248, 13.975], [8.467, 9.161, 11.293], [5.496, 5.569, 10.241], [6.756, 10.362, 6.382], [8.835, 9.25, 5.113], [3.593, 10.021, 13.295], [4.512, 1.645, 12.109], [10.26, 2.956, 8.755], [2.582, 0.539, 6.547], [6.294, 7.138, 6.604], [3.048, 10.316, 10.626], [7.734, 7.048, 5.923], [1.802, 5.222, 12.402], [8.526, 3.514, 10.582], [8.644, 3.187, 12.184], [9.082, 0.983, 16.264], [10.149, 7.427, 15.681], [0.988, 1.193, 10.26], [10.331, 5.324, 7.535], [5.809, 2.937, 10.355], [0.991, 5.088, 9.955], [8.81, 2.534, 9.294], [7.159, 2.56, 12.62], [3.7, 4.014, 5.856], [5.984, 8.74, 9.028], [4.793, 1.82, 14.888], [1.666, 6.761, 22.269], [5.163, 0.078, 23.796], [-0.085, 0.392, 21.97], [5.162, 2.886, 23.734], [1.846, 1.718, 20.172], [8.666, 1.511, 22.264], [6.891, 8.067, 19.744], [7.105, 1.564, 17.951], [1.663, 0.079, 23.791], [3.561, 2.658, 19.602], [9.024, 4.635, 16.156], [5.167, 8.139, 23.742], [5.166, 6.762, 22.273], [1.089, 9.524, 19.901], [1.328, 10.05, 15.498], [3.416, 9.427, 23.368], [1.43, 6.594, 20.151], [-0.083, 9.429, 23.366], [5.284, 1.786, 20.136], [3.415, 0.393, 21.976], [8.666, 5.326, 23.794], [5.161, 5.325, 23.796], [6.919, 8.171, 21.791], [0.413, 4.779, 19.647], [-0.085, 5.645, 21.974], [9.274, 5.958, 14.424], [0.194, 1.346, 18.189], [1.664, 5.325, 23.789], [3.415, 5.646, 21.974], [1.662, 2.886, 23.729], [6.915, 5.646, 21.981], [5.722, 9.308, 18.742], [3.409, 2.915, 21.779], [-0.087, 4.175, 23.358], [3.038, 0.329, 18.274], [-0.085, 8.166, 21.788], [10.204, 6.416, 18.366], [10.177, 8.158, 19.574], [3.411, 4.175, 23.36], [5.164, 1.511, 22.267], [7.587, 9.417, 16.387], [8.49, 1.589, 20.086], [6.916, 9.428, 23.372], [8.45, 9.392, 19.649], [1.664, 1.51, 22.26], [6.994, 2.822, 19.608], [1.668, 8.137, 23.738], [8.664, 2.887, 23.732], [-0.09, 2.916, 21.775], [9.944, 9.512, 15.792], [3.44, 6.114, 19.532], [8.448, 5.368, 17.858], [2.293, 2.262, 15.65], [6.913, 2.92, 21.781], [6.915, 0.396, 21.982], [8.667, 8.138, 23.746], [4.142, 2.923, 17.545], [10.031, 9.256, 17.794], [6.913, 4.176, 23.365], [8.824, 0.48, 18.402], [4.1, 9.135, 17.745], [8.937, 4.118, 19.315], [8.67, 0.08, 23.793], [3.041, 0.398, 14.973], [3.864, 5.558, 17.629], [2.343, 4.319, 19.809], [8.58, 6.884, 20.206], [7.375, 6.698, 15.062], [3.424, 8.169, 21.786], [8.888, 4.432, 13.164], [8.666, 6.765, 22.274], [4.483, -0.317, 16.106], [9.522, 8.935, 12.643], [5.19, 6.922, 20.137], [3.904, 3.141, 15.591], [4.834, 4.308, 19.488], [9.723, 7.238, 12.957], [6.894, 7.833, 16.339], [0.155, 2.846, 16.288], [2.793, 7.684, 18.164], [2.617, 6.598, 14.732], [3.152, 6.65, 10.656], [4.874, 6.222, 14.642], [1.462, 0.435, 19.028], [5.253, 4.345, 15.98], [0.722, 4.896, 14.82], [6.683, 4.302, 18.024], [5.15, 7.734, 16.329], [1.391, 6.415, 16.722], [7.352, 7.092, 17.892], [5.014, 6.694, 12.593], [0.861, 4.315, 17.726], [6.624, 0.886, 15.922]]}, "run_times": ["melt and quench of 2 cells with the learned potential PET-MAD, 64 runs (166 atoms): 2,104 to 4,694 s each on 4 vCPUs (AMD EPYC, Intel Xeon).", "r²SCAN relaxation in VASP, 128 runs (166 atoms): 551 to 18,823 s each on 16 vCPUs (AMD EPYC, Intel Xeon).", "HSE06 single point in VASP, 4 runs (166 atoms): 1,430 to 2,333 s each on 16 vCPUs (AMD EPYC, Intel Xeon)."]}